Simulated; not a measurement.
{"material": "amorphous AlTaO₄ on monolayer MoS₂", "family": "amorphous insulators on monolayer channels", "design": {"channel": "MoS2", "host": "Ta", "guest": "Al", "share": 0.5, "nitrogen": 0}, "what": "one periodic stack of amorphous AlTaO₄ and monolayer MoS₂, with two interfaces", "formula": "Al20Mo12Ta20H8O84S24", "method": "A stack is periodic, with one perfect trigonal prismatic sheet of 12 formula units between the two faces of a film of the insulator. The film was melted and quenched alone by the learned potential PET-MAD, with every mass set to 25 u, and four hydrogens on each face, which extra anions balance (two H₂O in an oxide). Restraints kept it within 21 Å, the anions apart, and each hydrogen on an anion near its face. That potential, with D3's dispersion, laid the sheet on the film and set the stack's height. Then r²SCAN+rVV10 relaxed its atoms for up to about eight steps at Γ, and r²SCAN at one other k-point lined up the sheet and the film's middle by the potentials at their atoms. The insulator's edges are medians over 6 cells of the glass alone, which PET-MAD quenched and r²SCAN relaxed. They are from PBE0 with 1/ε∞ of exact exchange, in one snapshot of PET-MAD's zero-point and 300 K vibrations. The sheet is cut from the 2H crystal, as r²SCAN+rVV10 relaxes that. Its edges are the free sheet's in HSE06, each moved as spin–orbit coupling moves r²SCAN's. The code is our DFT code, but for the crystal, the spin–orbit shifts and the glass's ε∞, which are VASP's.", "check_against_measurements": {"summary": "This method failed its check, against 20 barriers for holes by photoemission on MoS₂ and WS₂ of one or more layers. A change of insulator was 1.31 eV off (root mean square), where 0.5 was allowed and predicting no change gives 1.28. The values were 1.0 eV off, and the worst, one each of TiO₂ and ZnO, 2.5 eV. Three changes of channel on silica were 0.95 eV off, against 0.57. Six conduction edges by internal photoemission were from 0.4 eV too low to 1.4 eV too high. These figures are from before hydrogen was tethered to the anions in the melt. The channel's gap, which the barrier for electrons subtracts, is unchecked, as are the density, the permittivity and the bonds.", "properties": {}}, "caveats": ["The barriers rest on the dipoles of the film's faces, which the potential and the assumed amount of hydrogen set, and the standard errors leave that out. The potential feels no long-range field, and nothing keeps a film unpolarised. So a stack's barriers are for the film's middle, between faces whose own can differ by 2 eV. An insulator that is grown on a sheet may meet it quite differently, and its screening of the sheet's gap isn't included.", "A stack has a gap if r²SCAN gives it over 0.3 eV at its one k-point. The others are averaged in, and the mean is unsound if they are the majority.", "By our own rule, a cell is partly crystallised if its cations' strongest Bragg peak is over half a perfect crystal's. Glassy ones have 0.15 to 0.4 of it, and some lie between.", "The hybrid's gaps of these glasses can miss those of real films by about 2 eV either way. Silica's is 9.9 eV against a measured 8.9 (Afanas'ev and Stesmans, 2000).", "The quick quench leaves defects in some films, such as molecules of water, or silicon with under four anions."], "against_photoemission": "This very pair wasn't compared. In the check's Al₂O₃ on monolayer MoS₂, the insulator's conduction edge over the channel's valence edge is 0.31 eV above one group's measured value, and the barrier for holes is 0.61 eV below one group's measured value. In the check's Al₂O₃ on multilayer MoS₂, the barrier for holes is within 0.1 eV of the median of 2 series of measurements (whose values span 0.0 eV). In the check's Al₀.₅₇Hf₀.₄₃O₁.₇₂ on multilayer MoS₂, the barrier for holes is 0.18 eV below one group's measured value. In the check's Al₀.₇₁Hf₀.₂₉O₁.₆₅ on multilayer MoS₂, the barrier for holes is 0.25 eV below one group's measured value. This design may miss by another amount.", "this_stack": {"electron_barrier_ev": 1.272, "hole_barrier_ev": 3.001, "r2scan_gap_at_one_k_point_ev": 2.121}, "mean_of_all_stacks": {"electron_barrier_ev": 1.552, "hole_barrier_ev": 2.721, "percent_with_a_gap": 100.0}, "partly_crystallised": false, "strongest_bragg_peak_of_the_cations": 0.303, "closest_pair_across_without_hydrogen": {"atoms": "S–O", "angstrom": 2.99}, "hydrogens_on_no_anion": 0, "oxygens_with_two_or_more_hydrogens": 1, "quench_ps": 14.7, "structure_from_learned_potential": {"lattice_angstrom": [[11.0, 0.0, 0.0], [-5.5, 9.526, 0.0], [0.0, 0.0, 26.951]], "sites_fractional": [["Mo", 0.1661, 0.6578, 0.0582], ["S", 0.8321, 0.3236, 0.9998], ["S", 0.8332, 0.3257, 0.1139], ["Mo", 0.3316, 0.9899, 0.0583], ["S", 0.9992, 0.6586, 0.0004], ["S", 0.9982, 0.6561, 0.116], ["Mo", 0.1653, 0.1569, 0.0586], ["S", 0.8292, 0.8208, 0.0022], ["S", 0.8312, 0.8233, 0.1171], ["Mo", 0.3323, 0.4911, 0.0585], ["S", 0.9982, 0.1557, 0.001], ["S", 0.9988, 0.1586, 0.116], ["Mo", 0.4981, 0.8237, 0.0587], ["S", 0.1672, 0.4917, 0.0003], ["S", 0.1654, 0.4911, 0.1157], ["Mo", 0.498, 0.323, 0.0584], ["S", 0.1638, 0.9897, 0.001], ["S", 0.1655, 0.9904, 0.1162], ["Mo", 0.6637, 0.6564, 0.0595], ["S", 0.3314, 0.3237, 0.001], ["S", 0.3322, 0.3243, 0.1162], ["Mo", 0.8309, 0.9891, 0.059], ["S", 0.4989, 0.6576, 0.0012], ["S", 0.4971, 0.6575, 0.1167], ["Mo", 0.6648, 0.1562, 0.0578], ["S", 0.3329, 0.8245, 0.0006], ["S", 0.3316, 0.8245, 0.116], ["Mo", 0.8322, 0.4913, 0.0574], ["S", 0.4977, 0.1563, 0.0006], ["S", 0.4987, 0.1567, 0.1158], ["Mo", 0.9975, 0.8229, 0.0589], ["S", 0.6642, 0.4912, 0.0009], ["S", 0.6654, 0.4892, 0.1159], ["Mo", 0.0002, 0.3248, 0.0575], ["S", 0.6655, 0.9887, 0.0009], ["S", 0.6644, 0.9912, 0.1164], ["Al", 0.6078, 0.3715, 0.8509], ["O", 0.5161, 0.2127, 0.6181], ["O", 0.9111, 0.7203, 0.695], ["O", 0.7656, 0.9443, 0.7147], ["O", 0.0926, 0.2467, 0.781], ["Al", 0.8497, 0.4668, 0.4392], ["O", 0.8849, 0.9585, 0.911], ["O", 0.4532, 0.671, 0.5822], ["O", 0.4193, 0.3532, 0.4295], ["O", 0.7958, 0.4986, 0.864], ["Ta", 0.698, 0.0706, 0.5011], ["Al", 0.1443, 0.6241, 0.4763], ["O", 0.6019, 0.0431, 0.7783], ["Al", 0.9408, 0.9815, 0.5521], ["O", 0.168, 0.0324, 0.6548], ["Al", 0.9069, 0.5118, 0.8121], ["O", 0.5827, 0.2196, 0.7141], ["O", 0.9919, 0.4542, 0.4661], ["Al", 0.602, 0.821, 0.3171], ["Ta", 0.0163, 0.2906, 0.4342], ["O", 0.1119, 0.4475, 0.7188], ["O", 0.855, 0.2225, 0.7375], ["Ta", 0.5163, 0.5801, 0.535], ["O", 0.0299, 0.1965, 0.6721], ["O", 0.7122, 0.4857, 0.2485], ["Al", 0.3395, 0.7101, 0.3719], ["O", 0.5333, 0.9699, 0.6016], ["O", 0.2018, 0.6344, 0.332], ["O", 0.7772, 0.2503, 0.2153], ["O", 0.8146, 0.1785, 0.4506], ["O", 0.7946, 0.9894, 0.5287], ["Ta", 0.9605, 0.3345, 0.6709], ["O", 0.9421, 0.5046, 0.6583], ["O", 0.4912, 0.1919, 0.8767], ["O", 0.7656, 0.956, 0.3367], ["O", 0.505, 0.7138, 0.3712], ["O", 0.3412, 0.2056, 0.7258], ["O", 0.238, 0.9249, 0.2995], ["Al", 0.357, 0.8625, 0.4487], ["Ta", 0.543, 0.3364, 0.3871], ["O", 0.8951, 0.9063, 0.6118], ["O", 0.6584, 0.4717, 0.6756], ["Ta", 0.215, 0.8097, 0.794], ["O", 0.0093, 0.4324, 0.8236], ["O", 0.6999, 0.1974, 0.5452], ["Ta", 0.0725, 0.5799, 0.5946], ["Al", 0.0505, 0.8562, 0.2934], ["Ta", 0.1983, 0.0227, 0.7317], ["O", 0.2477, 0.6594, 0.7828], ["O", 0.2902, 0.6745, 0.4374], ["Al", 0.0297, 0.5105, 0.3423], ["Ta", 0.5003, 0.2976, 0.6749], ["Ta", 0.4161, 0.7905, 0.6214], ["O", 0.7833, 0.2184, 0.6434], ["O", 0.5632, 0.1545, 0.2824], ["O", 0.2007, 0.6691, 0.2184], ["O", 0.174, 0.3351, 0.4704], ["O", 0.2271, 0.0976, 0.4786], ["Al", 0.2979, 0.2761, 0.478], ["O", 0.4836, 0.8761, 0.3016], ["Ta", 0.9197, 0.9616, 0.3681], ["Ta", 0.5504, 0.0581, 0.8411], ["O", 0.402, 0.3913, 0.529], ["Al", 0.8299, 0.5374, 0.6978], ["O", 0.03, 0.8742, 0.4082], ["Ta", 0.5199, 0.5797, 0.825], ["Ta", 0.6725, 0.562, 0.3074], ["O", 0.8364, 0.0047, 0.8148], ["O", 0.5358, 0.6509, 0.4727], ["O", 0.86, 0.6212, 0.4643], ["O", 0.3622, 0.905, 0.8419], ["Ta", 0.4197, 0.002, 0.3209], ["O", 0.6342, 0.7355, 0.8655], ["O", 0.4947, 0.4232, 0.3266], ["O", 0.0679, 0.4059, 0.6103], ["Al", 0.6083, 0.6786, 0.4127], ["O", 0.7838, 0.8124, 0.4138], ["O", 0.0292, 0.6934, 0.812], ["Ta", 0.1641, 0.186, 0.6302], ["Al", 0.8649, 0.6816, 0.5242], ["O", 0.3206, 0.4842, 0.8251], ["O", 0.3854, 0.8927, 0.3851], ["O", 0.2418, 0.8763, 0.7256], ["O", 0.9221, 0.4172, 0.2919], ["O", 0.8262, 0.4483, 0.7532], ["Al", 0.7061, 0.239, 0.7578], ["Al", 0.6353, 0.1575, 0.6062], ["O", 0.037, 0.0001, 0.3139], ["O", 0.6752, 0.3396, 0.434], ["O", 0.6468, 0.0011, 0.8808], ["O", 0.9433, 0.5674, 0.3861], ["O", 0.1791, 0.6052, 0.5381], ["O", 0.4451, 0.1472, 0.3686], ["O", 0.1888, 0.8132, 0.475], ["O", 0.632, 0.6983, 0.2855], ["Al", 0.1109, 0.9252, 0.4674], ["Ta", 0.8531, 0.8457, 0.6761], ["Ta", 0.1588, 0.4528, 0.7867], ["O", 0.6643, 0.719, 0.6714], ["Al", 0.7484, 0.9167, 0.8707], ["Al", 0.88, 0.6963, 0.3985], ["O", 0.7023, 0.3919, 0.3361], ["O", 0.1906, 0.9842, 0.7989], ["O", 0.3474, 0.328, 0.6395], ["O", 0.8825, 0.7303, 0.3295], ["Ta", 0.736, 0.3328, 0.2714], ["O", 0.5795, 0.4596, 0.8001], ["O", 0.2257, 0.7403, 0.6253], ["O", 0.5482, 0.6904, 0.7694], ["O", 0.6974, 0.6265, 0.5492], ["O", 0.4586, 0.7888, 0.686], ["O", 0.0908, 0.1448, 0.5664], ["O", 0.046, 0.3798, 0.3757], ["O", 0.0185, 0.7832, 0.2348], ["O", 0.9998, 0.1217, 0.4078], ["O", 0.5289, 0.4559, 0.8872], ["O", 0.9736, 0.8667, 0.516], ["O", 0.0014, 0.9829, 0.7303], ["Ta", 0.9207, 0.0959, 0.7588], ["O", 0.6757, 0.5714, 0.3875], ["O", 0.9413, 0.6122, 0.5641], ["Al", 0.5974, 0.7881, 0.7166], ["O", 0.5123, 0.9478, 0.4825], ["O", 0.6759, 0.2662, 0.8214], ["H", 0.8724, 0.2785, 0.2066], ["H", 0.2216, 0.6598, 0.2526], ["H", 0.9245, 0.7159, 0.2252], ["H", 0.1415, 0.7113, 0.2211], ["H", 0.4124, 0.1652, 0.8984], ["H", 0.5409, 0.4826, 0.9216], ["H", 0.9753, 0.0321, 0.9005], ["H", 0.8191, 0.5868, 0.8794]]}, "structure_after_r2scan": {"lattice_angstrom": [[11.0, 0.0, 0.0], [-5.5, 9.526, 0.0], [0.0, 0.0, 26.951]], "sites_fractional": [["Mo", 0.2089, 0.6009, 0.0566], ["S", 0.8754, 0.2665, 0.9981], ["S", 0.8783, 0.268, 0.1129], ["Mo", 0.3755, 0.9338, 0.0568], ["S", 0.0427, 0.6016, 0.9983], ["S", 0.0414, 0.5997, 0.1145], ["Mo", 0.209, 0.1, 0.0568], ["S", 0.8757, 0.7668, 0.9988], ["S", 0.8751, 0.7669, 0.1147], ["Mo", 0.3752, 0.4337, 0.0566], ["S", 0.0427, 0.0995, 0.9987], ["S", 0.0423, 0.1008, 0.1143], ["Mo", 0.5416, 0.7678, 0.057], ["S", 0.2101, 0.4352, 0.9982], ["S", 0.2088, 0.434, 0.1144], ["Mo", 0.5423, 0.2669, 0.0567], ["S", 0.2088, 0.9335, 0.9988], ["S", 0.2088, 0.9334, 0.1149], ["Mo", 0.7092, 0.6006, 0.0565], ["S", 0.3752, 0.2663, 0.9987], ["S", 0.3757, 0.2672, 0.1147], ["Mo", 0.875, 0.9334, 0.0566], ["S", 0.5422, 0.6015, 0.9992], ["S", 0.542, 0.6004, 0.1146], ["Mo", 0.7084, 0.1001, 0.0566], ["S", 0.3756, 0.7679, 0.9987], ["S", 0.3748, 0.767, 0.1149], ["Mo", 0.8759, 0.4345, 0.0559], ["S", 0.5418, 0.1, 0.9987], ["S", 0.5423, 0.1005, 0.1148], ["Mo", 0.0419, 0.7668, 0.0568], ["S", 0.7082, 0.4337, 0.9983], ["S", 0.7097, 0.4343, 0.1141], ["Mo", 0.0438, 0.2676, 0.0557], ["S", 0.7078, 0.9334, 0.9993], ["S", 0.7088, 0.9341, 0.1149], ["Al", 0.5994, 0.3874, 0.8539], ["O", 0.5045, 0.2334, 0.6201], ["O", 0.9034, 0.7357, 0.6963], ["O", 0.7524, 0.9493, 0.7175], ["O", 0.0793, 0.2605, 0.7797], ["Al", 0.8392, 0.484, 0.4387], ["O", 0.8582, 0.9227, 0.9074], ["O", 0.4427, 0.6887, 0.5816], ["O", 0.4073, 0.3706, 0.43], ["O", 0.7873, 0.5194, 0.8644], ["Ta", 0.6881, 0.0882, 0.5021], ["Al", 0.1354, 0.6417, 0.4769], ["O", 0.5887, 0.0597, 0.7825], ["Al", 0.9338, 0.0004, 0.5524], ["O", 0.1575, 0.0495, 0.6576], ["Al", 0.8974, 0.529, 0.8132], ["O", 0.5705, 0.2349, 0.7162], ["O", 0.9817, 0.4737, 0.4663], ["Al", 0.5914, 0.8398, 0.3179], ["Ta", 0.0059, 0.3089, 0.4343], ["O", 0.0928, 0.4594, 0.7184], ["O", 0.8369, 0.2332, 0.7381], ["Ta", 0.5054, 0.5956, 0.5353], ["O", 0.0127, 0.207, 0.6729], ["O", 0.7011, 0.5078, 0.2493], ["Al", 0.3297, 0.7302, 0.3712], ["O", 0.5087, 0.9847, 0.5999], ["O", 0.1899, 0.6524, 0.3324], ["O", 0.7516, 0.2843, 0.2091], ["O", 0.8048, 0.1995, 0.4522], ["O", 0.7877, 0.0104, 0.5304], ["Ta", 0.94, 0.3423, 0.6709], ["O", 0.921, 0.5114, 0.6581], ["O", 0.4875, 0.2106, 0.882], ["O", 0.7553, 0.9739, 0.3376], ["O", 0.4951, 0.7331, 0.3719], ["O", 0.3305, 0.2238, 0.7291], ["O", 0.2262, 0.944, 0.2998], ["Al", 0.3475, 0.8803, 0.449], ["Ta", 0.5301, 0.3541, 0.3868], ["O", 0.8947, 0.9288, 0.6125], ["O", 0.645, 0.4899, 0.6793], ["Ta", 0.2087, 0.8258, 0.7957], ["O", 0.9982, 0.4474, 0.824], ["O", 0.6871, 0.2141, 0.5459], ["Ta", 0.0567, 0.5896, 0.5943], ["Al", 0.0388, 0.8747, 0.2936], ["Ta", 0.1887, 0.0402, 0.7348], ["O", 0.238, 0.674, 0.7822], ["O", 0.2799, 0.6931, 0.4372], ["Al", 0.0178, 0.5272, 0.3418], ["Ta", 0.4886, 0.3149, 0.6779], ["Ta", 0.3994, 0.8039, 0.6204], ["O", 0.7627, 0.2235, 0.6439], ["O", 0.5549, 0.1709, 0.2835], ["O", 0.1971, 0.6953, 0.2191], ["O", 0.1627, 0.3532, 0.4713], ["O", 0.2154, 0.1149, 0.4789], ["Al", 0.2864, 0.2938, 0.4787], ["O", 0.4698, 0.8907, 0.3029], ["Ta", 0.9095, 0.9788, 0.3687], ["Ta", 0.5421, 0.0741, 0.8463], ["O", 0.3903, 0.4064, 0.5299], ["Al", 0.8183, 0.5525, 0.6993], ["O", 0.0196, 0.8906, 0.4087], ["Ta", 0.5019, 0.5832, 0.8218], ["Ta", 0.66, 0.5814, 0.3081], ["O", 0.8261, 0.0254, 0.8173], ["O", 0.5236, 0.6661, 0.473], ["O", 0.85, 0.6385, 0.4641], ["O", 0.3532, 0.9206, 0.8447], ["Ta", 0.4079, 0.02, 0.321], ["O", 0.6085, 0.7476, 0.8584], ["O", 0.4815, 0.4435, 0.3279], ["O", 0.0479, 0.4134, 0.6101], ["Al", 0.5979, 0.6971, 0.4134], ["O", 0.7734, 0.831, 0.415], ["O", 0.0226, 0.7098, 0.8126], ["Ta", 0.1516, 0.2009, 0.6317], ["Al", 0.8537, 0.698, 0.5241], ["O", 0.3035, 0.4913, 0.8244], ["O", 0.3742, 0.9119, 0.3856], ["O", 0.2348, 0.8955, 0.7277], ["O", 0.9086, 0.4309, 0.2919], ["O", 0.8151, 0.4642, 0.7548], ["Al", 0.691, 0.2515, 0.7608], ["Al", 0.6166, 0.1704, 0.6061], ["O", 0.0275, 0.0194, 0.3147], ["O", 0.6645, 0.3577, 0.4331], ["O", 0.6392, 0.0137, 0.8843], ["O", 0.9302, 0.5837, 0.3852], ["O", 0.1692, 0.621, 0.5389], ["O", 0.4321, 0.1648, 0.3689], ["O", 0.1793, 0.8309, 0.4759], ["O", 0.6205, 0.7179, 0.2858], ["Al", 0.1007, 0.942, 0.4677], ["Ta", 0.8491, 0.8635, 0.6764], ["Ta", 0.1443, 0.4662, 0.7858], ["O", 0.6618, 0.7378, 0.6671], ["Al", 0.7323, 0.9228, 0.8703], ["Al", 0.8685, 0.7138, 0.3987], ["O", 0.6881, 0.4111, 0.3355], ["O", 0.1809, 0.9994, 0.8014], ["O", 0.3331, 0.3447, 0.643], ["O", 0.8707, 0.7513, 0.3305], ["Ta", 0.7247, 0.353, 0.2705], ["O", 0.5618, 0.4596, 0.8003], ["O", 0.2063, 0.7446, 0.6278], ["O", 0.5264, 0.6777, 0.762], ["O", 0.6871, 0.6431, 0.5493], ["O", 0.4521, 0.8048, 0.6838], ["O", 0.0858, 0.1621, 0.5668], ["O", 0.0346, 0.3974, 0.3758], ["O", 0.0058, 0.7988, 0.2358], ["O", 0.9868, 0.1384, 0.4091], ["O", 0.5205, 0.4753, 0.8874], ["O", 0.9633, 0.8835, 0.5162], ["O", 0.9907, 0.998, 0.7328], ["Ta", 0.9053, 0.1088, 0.7599], ["O", 0.6651, 0.5899, 0.3881], ["O", 0.9297, 0.6283, 0.564], ["Al", 0.5851, 0.7918, 0.7135], ["O", 0.504, 0.9638, 0.4822], ["O", 0.6681, 0.2823, 0.8246], ["H", 0.832, 0.2914, 0.1921], ["H", 0.2204, 0.689, 0.2533], ["H", 0.9129, 0.7307, 0.2252], ["H", 0.1326, 0.7312, 0.2218], ["H", 0.4145, 0.1876, 0.9062], ["H", 0.5314, 0.5122, 0.9206], ["H", 0.9524, 0.0004, 0.9083], ["H", 0.8134, 0.6064, 0.8814]]}, "definitions": "The barrier for holes is the channel's valence edge less the insulator's, and that for electrons is the insulator's conduction edge less the channel's. By our own rule, the glass's valence edge passes over one filled level for every 20 anions, which in oxides usually puts it 0.2 to 0.7 eV under the highest, and with nitrogen can put it further. Its conduction edge passes over up to as many empty levels that are spread over fewer than ten atoms.", "run_times": ["r²SCAN and HSE06 on the channel in our DFT code, 2 runs (3 to 12 atoms): 8 to 30 s each on 16 vCPUs (AMD EPYC, Intel Xeon).", "melt, quench and vibrations of the glass with PET-MAD, 6 runs (108 atoms): 1,697 to 1,790 s each on 4 vCPUs (AMD EPYC).", "r²SCAN relaxation of the glass in our DFT code, 6 runs (108 atoms): 125 to 575 s each on 16 vCPUs (AMD EPYC).", "levels of the glass in our DFT code, once with HSE06 and twice with dielectric-dependent PBE0, 6 runs (108 atoms): 189 to 618 s each on 16 vCPUs (AMD EPYC, Intel Xeon).", "melt and quench of the film with PET-MAD, 16 runs (132 atoms): 754 to 1,590 s each on 4 vCPUs (Intel Xeon).", "relaxation of the sheet on the film with PET-MAD and D3, 16 runs (168 atoms): 228 to 507 s each on 4 vCPUs (AMD EPYC, Intel Xeon).", "r²SCAN+rVV10 relaxation of the stack in our DFT code, 16 runs (168 atoms): 55 to 116 s each on 16 vCPUs (AMD EPYC, Intel Xeon)."]}